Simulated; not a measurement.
{"formula": "Al2Mo3O12", "space_group": "Pbcn", "property": "point defect", "of": {"defect": "Mo vacancy", "site_is_one_of": [["Mo", "4c", 0, 0.5242, 0.25], ["Mo", "8d", 0.1452, 0.1019, 0.3799]]}, "method": {"name": "r²SCAN supercell at one k-point, searched from several starting structures in PBEsol, corrected for its size, and set against HSE06's band edges", "program": "VASP 6.6.1, with our DFT code for the band edges and the permittivity, and pydefect 0.10.1 for the correction", "known_error": "This sort of defect wasn't checked systematically, but donors' levels deeper than 0.1 eV were 0.4 eV from measured ones on average, and anion vacancies' 0.6 eV; formation energies were 0.5 eV off for Schottky and Frenkel pairs, nearly all in halides, and a like calculation of neutral oxygen vacancies was 0.8 eV off."}, "notes": ["Charges from +2 to −6 were calculated, in a supercell of 68 atoms whose images lie 9.0 Å apart. There, at one mean-value k-point, away from Γ, VASP relaxed 73 defect structures with PBEsol, and then, with r²SCAN, the best at each charge that the defect held. A relaxation stops, often at its first step in the second functional, once it is predicted to gain under 4 meV more in the first or 8 meV in the second, and that gain is counted. One that runs out of steps may have up to 50 meV left. The size correction (after Kumagai and Oba) uses a static permittivity of 6.3 to 6.7 by axis.", "Only the nearest neighbours are listed, so longer bonds may be left out.", "The remaining notes are on the crystal's structure and ground state.", "In a wide-gap oxide of Ti, V, Nb, Ta, Mo or W, the gap in r²SCAN is typically 0 to 15% below the measured edge of absorption, by our tests."], "caution": "Some of these results are doubtful; see the notes after them.", "values": {"stable_charges": null, "transition_levels": null, "formation_energy_with_fermi_level_at_valence_band_top_eV": null, "formation_energy_with_fermi_level_in_mid_gap_eV": null}, "structure": {"cell": {"a": 12.541, "b": 9.048, "c": 9.13}, "sites": [["Al", "8d", 0.1195, 0.2502, 0.0356], ["Mo", "4c", 0, 0.5242, 0.25], ["Mo", "8d", 0.1452, 0.1019, 0.3799], ["O", "8d", 0.0208, 0.1796, 0.4239], ["O", "8d", 0.0628, 0.3652, 0.8825], ["O", "8d", 0.0965, 0.4102, 0.1667], ["O", "8d", 0.1401, 0.0906, 0.9069], ["O", "8d", 0.1722, 0.1365, 0.1935], ["O", "8d", 0.2439, 0.1802, 0.4929]], "relaxed_in": "r²SCAN", "starting_structure": "a calculated one from the Materials Project"}, "ground_state": {"method": "r²SCAN", "program": "our DFT code", "energy_above_hull_meV_per_atom": 0, "magnetic_order": "none"}, "notes_on_the_results": {"notes": ["The band edges are HSE06's, by our DFT code, 5.3 eV apart. Aligned by the mean electrostatic potential, HSE06's valence-band top lies 0.72 eV below r²SCAN's, and its conduction-band bottom 0.35 eV above r²SCAN's, whose gap is 4.21 eV with the supercell's settings. Unless it is said below, a deep level stays put while those edges move, so its depth changes by that edge's shift.", "The defect's levels aren't settled, since at a charge of −4 and −5 the whole cell rearranged. Started from the same rearrangement, the perfect supercell gains nothing that matters in PBEsol, so the rearrangement is the defect's own, and reaches too far for this cell.", "The study goes on without counting those runs of the defect, so none of the numbers below is settled. As the Fermi level rises through the gap, the defect's charge goes from +2 to +1, then −1, then −3, then −4. (+2/+1) lies 1.36 eV above the valence-band top and 3.93 eV below the conduction-band bottom. (+1/−1) lies 3.52 eV above the valence-band top and 1.77 eV below the conduction-band bottom. It takes more than one electron at once, but there the charge 0 lies 0.04 eV higher, so near that a negative U isn't shown. (−1/−3) lies 4.16 eV above the valence-band top and 1.12 eV below the conduction-band bottom. It takes more than one electron at once, but there the charge −2 lies 0.02 eV higher, so near that a negative U isn't shown. (−3/−4) lies 5.02 eV above the valence-band top and 0.26 eV below the conduction-band bottom.", "At a charge of −4, one O atom nearby moves 1.7 Å, and then has 1 Al at 1.83 Å and 1 Mo at 1.87 Å, while 3 other O atoms move 1.0 to 1.3 Å, and two O have formed a bond of 1.49 Å. At a charge of −3, with one unpaired electron and 98% of the atoms' spin on two O, one O atom nearby moves 1.8 Å, and then has 1 O at 1.35 Å, while 4 other O atoms move 1.0 to 1.5 Å. At a charge of −1, with one unpaired electron and 96% of the atoms' spin on three O, one O atom nearby moves 2.2 Å, into the empty site, and then has 2 O at 1.36 Å, while one other O atom moves 1.5 Å away from the site. At a charge of +1, with one unpaired electron and 77% of the atoms' spin on two O, one O atom nearby moves 2.3 Å, into the empty site, and then has 1 O at 1.28 Å, while one other O atom moves 1.7 Å, and 4 atoms have between them formed 2 O–O bonds of 1.29 Å. At a charge of +2, one O atom nearby moves 2.3 Å, into the empty site, and then has 1 O at 1.23 Å, while one other O atom moves 1.6 Å, and 4 atoms have between them formed 2 O–O bonds of 1.23 Å.", "Formation energy, not settled: 6.91 eV with the Fermi level in mid-gap (2.91 eV at the valence-band top and 3.51 eV at the conduction-band bottom), under the conditions of growth that favour the defect most, with a chemical potential, counted from the element at 0 K, of −5.14 eV for Mo, in equilibrium with O₂ gas at 1000 K and 1 bar and solid Al₂O₃ from the Materials Project. Under the conditions that favour it least, it costs 2.87 eV more.", "At a charge of −1 the defect can capture a hole from the valence-band top, which frees 3.48 eV. Its luminescence isn't settled, since its levels aren't, so these numbers are only for information. The atoms then rearrange, by 14.8 amu^½ Å in mass-weighted distance, and give 2.24 eV to phonons, so the emission peaks at 1.24 eV. Of that relaxation, 0.26 eV is the correction for the cell's size, mostly for the ions' polarisation beyond it. The motion and its forces are only those within the cell. An atom moves by 1.5 Å or more, so that distance is too long if a like site lies nearer. By the forces that set off that motion, the phonons' mean energy is 35 meV, and so the Huang–Rhys factor is 64. That makes the band 0.66 eV wide at half its height in the cold, and 0.86 eV at 300 K. The two states' parabolas cross 0.17 eV up, which is the classical barrier to capture without light. Any error in HSE06's gap passes into these energies. This capture is at the level (0/−1), 3.48 eV above the valence-band top and 1.80 eV below the conduction-band bottom. That isn't among the levels above, since the state at a charge of 0 misses being stable by 0.04 eV where it comes nearest. In that state, one O atom nearby moves 1.9 Å, into the empty site, and then has 2 O at 1.42 to 1.45 Å, while one other O atom moves 1.5 Å towards the site, and 4 atoms have between them formed 3 O–O bonds of 1.42 to 1.46 Å.", "At a charge of −1, −2, −4 and −5 at least one starting structure didn't settle, or rearranged the whole cell, and is left out. It didn't settle on every site, so a lower one may have been missed. At a charge of −4 or above, the vacancy's holes can bond the anions around it in many ways. So further starting structures brought those anions together, or moved one towards the empty site. The most promising new structures, if any, were also relaxed in r²SCAN, and count where it finds them clearly lower. A still lower one isn't ruled out. That near the conduction-band bottom, and at so high a charge, (−3/−4) may not lie in the gap at all, given the error of the correction for the cell's size.", "These further numbers aren't settled. States at a charge of −4 and −5 aren't counted, since the whole cell rearranged. If they are counted, then by r²SCAN's own states, at +2, +1, 0, −1, −2, −3, −4, −5 and −6, (−1/−4) lies 1.32 eV below the conduction-band bottom, and the uncounted state at a charge of −5 misses being stable by 1.57 eV."]}, "run_times": {"this_property": ["Our DFT code, r²SCAN single point (68 atoms, 8 k-points): 30 s on 4 vCPUs (Intel Xeon).", "Our DFT code, HSE06 single point with band energies (68 atoms, 4 k-points, bands at 2 k-points): 4.0 min on 32 vCPUs (AMD EPYC).", "Our DFT code, r²SCAN single point with band energies (68 atoms, 24 k-points, bands at 4 k-points): 24 s on 16 vCPUs (AMD EPYC).", "Our DFT code, r²SCAN DFPT Γ-point phonons, permittivity and Born charges with their ground state (68 atoms, 8 k-points, further k-points of its own for the field's response): 5.5 min on 16 vCPUs (AMD EPYC).", "pydefect, finite-size charge corrections, 83 runs: 2 to 4 s each on 4 vCPUs, summing to 3.3 min.", "Its runs, timed or not, include those on the perfect crystal, and any on an element, but not those behind its hull of competing phases."]}}